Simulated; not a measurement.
{"formula": "C10H8Hg2N6S4", "space_group": "C2/c", "property": "orbital make-up of the electronic states", "method": {"name": "r²SCAN+rVV10, with Löwdin's projections of the states", "program": "our DFT code", "known_error": "In our tests on 61 crystals, our DFT code and VASP agreed within 0.05 eV on a centre and 1 point on a share nine times in ten, but another choice of orbitals often changes a share by 10 to 60% of itself, and typically moves a centre by 0.1 eV, or by 0.3 for an early metal's d and 0.7 for a metal's p."}, "notes": ["Our DFT code projects the states on free atoms' orbitals, made orthogonal by Löwdin's method, and our own script averages over energy, so counts and shares are approximate.", "A shell's centre is the mean energy of the middle 80% of its filled states, over all its element's atoms, and its marks are the means around their 10% and 90% points. Its count includes its share of the bonds, so a formally empty shell has one too.", "Energies are from the valence-band top, and states are counted down to −12 eV, or −17 for Hg 5d. A shell may have gaps between its marks, so its centre is a mean and needn't be a level. Weight in a distant band can pull a mark far out, and the centre too.", "The shares of the highest filled and the lowest empty state are means over any states that are degenerate with them. Those within 0.3 eV can differ, since a flatter band nearby can outweigh that state.", "The rest of the states lies in shells that aren't named, such as most elements' outer s, or in no orbital, as between the atoms. At the lowest empty state it is so large that the named shells are a poor description. Most metals' empty p shells aren't projected on, so their neighbours' counts and shares take in part of that weight.", "These states are calculated without spin–orbit coupling, which would split Hg 5d.", "The remaining notes are on the crystal's structure and ground state.", "The gap in r²SCAN+rVV10 is typically 20 to 30% too narrow, by our tests."], "caution": "Some of these results are doubtful; see the notes after them.", "values": {"filled_shells": {"Hg 5d": {"electrons_per_atom": 9.9, "centre_eV": -5.58, "lower_mark_eV": -7.0, "upper_mark_eV": -4.0}, "C 2p": {"electrons_per_atom": 2.6, "centre_eV": -4.49, "lower_mark_eV": -8.6, "upper_mark_eV": -1.8}, "N 2p": {"electrons_per_atom": 3.6, "centre_eV": -3.24, "lower_mark_eV": -7.0, "upper_mark_eV": -0.6}, "H 1s": {"electrons_per_atom": 0.7, "centre_eV": -5.34, "lower_mark_eV": -11.1, "upper_mark_eV": -2.8}, "S 3p": {"electrons_per_atom": 4.2, "centre_eV": -2.54, "lower_mark_eV": -6.9, "upper_mark_eV": -0.2}}, "shares_within_0.3_eV_of_the_valence_band_top_percent": {"S 3p": 58, "N 2p": 26, "C 2p": 7, "Hg 5d": 4, "H 1s": 1, "the rest": 4}, "shares_within_0.3_eV_of_the_conduction_band_bottom_percent": {"N 2p": 35, "C 2p": 26, "S 3p": 10, "H 1s": 1, "Hg 5d": 1, "the rest": 28}, "shares_of_the_highest_filled_state_percent": {"S 3p": 65, "N 2p": 24, "Hg 5d": 4, "C 2p": 3, "the rest": 3}, "shares_of_the_lowest_empty_state_percent": {"S 3p": 18, "N 2p": 15, "C 2p": 8, "Hg 5d": 2, "H 1s": 1, "the rest": 56}}, "structure": {"cell": {"a": 15.035, "b": 10.894, "c": 11.133, "beta": 114.55}, "sites": [["Hg", "8f", 0.2395, 0.0893, 0.1021], ["C", "8f", 0.0598, 0.1637, 0.4542], ["C", "8f", 0.1259, 0.4676, 0.1249], ["C", "8f", 0.1342, 0.0519, 0.7999], ["C", "8f", 0.1596, 0.2077, 0.4801], ["C", "8f", 0.1745, 0.3234, 0.4384], ["N", "8f", 0.1356, 0.3835, 0.0664], ["N", "8f", 0.143, 0.0245, 0.2322], ["N", "8f", 0.2374, 0.1353, 0.5425], ["H", "8f", 0.0104, 0.2403, 0.4433], ["H", "8f", 0.0296, 0.1107, 0.3628], ["H", "8f", 0.0608, 0.1041, 0.5333], ["H", "8f", 0.113, 0.3845, 0.3883], ["S", "8f", 0.1069, 0.4117, 0.7026], ["S", "8f", 0.116, 0.1602, 0.8919]], "relaxed_in": "r²SCAN+rVV10", "starting_structure": "a measured one from the Crystallography Open Database"}, "ground_state": {"method": "r²SCAN+rVV10", "program": "our DFT code", "energy_above_hull_meV_per_atom": 285, "magnetic_order": "none"}, "notes_on_the_results": {"notes": ["What a shell has below the lowest energy that is counted, as in the 2s bands of N, O and F, is left out, so its count can be short. That limit may run through a band here, so the marks and centres of H 1s may depend on it."]}, "run_times": {"this_property": ["Our DFT code, r²SCAN+rVV10 single point with density of states (60 atoms, 3×3×3 k-mesh, 294-point k-mesh for the density of states): 2.5 min on 16 vCPUs (AMD EPYC)."]}}